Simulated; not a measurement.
{"formula": "CrPd3", "space_group": "I4/mmm", "property": "magnetic ground state among collinear orders", "method": {"name": "r²SCAN", "program": "dft", "known_error": "On metals of V to Ni other than oxides and halides in our tests, it told rightly whether a magnet has a net moment or is an antiferromagnet in 82 of 96, made strong magnets' net moments 14% too large on average, and gave moments to 13 of 22 that have no magnetic order. Its competing phases and elements may have used any of our builds. Put on one zero, their energies agreed within 0.13 meV per atom in nine of ten, but about one magnetic run in fifty ended in another state."}, "notes": ["The moments are spins alone, and a site's is that within a sphere whose radius is about 0.4 of its atom's shortest bond.", "A label such as Pd1 counts that element's sites, in the structure's order.", "r²SCAN puts the magnetic metals Cr, Fe and Co too low in energy beside many of their compounds, so one that has been made can seem unstable, most of all where that element is among its competing phases.", "Plain r²SCAN's moments in the antiferromagnetic metals that we tested were about right where the measured ones are large, but 1 to 2 μB too high where those are about 2 μB or less. Plain r²SCAN also gives moments, small or large, to many metals that have no magnetic order."], "caution": "Some of these results are doubtful; see the notes after them.", "structure": {"cell": {"a": 3.882, "c": 7.826}, "sites": [["Cr", "2a", 0, 0, 0], ["Pd", "2b", 0, 0, 0.5], ["Pd", "4d", 0, 0.5, 0.25]], "relaxed_in": "r²SCAN", "starting_structure": "a calculated one from the Alexandria database"}, "values": {"magnetic_order": "antiferromagnetic", "kind_of_order_is_decided_in_this_method": true, "net_moment_μB_per_formula_unit": 0.0, "site_moments_μB": {"Cr": [3.35, -3.35], "Pd1": [0.16, -0.16]}, "list_of_orders": [{"order": "the ground state's order (spins opposed in all of the Cr–Cr pairs at 3.94 Å and half at 4.73 Å)", "energy_meV_per_magnetic_atom": -160}, {"order": "spins opposed in half of the Cr–Cr pairs at 3.94 Å and 3/4 at 4.73 Å", "energy_meV_per_magnetic_atom": -124}, {"order": "spins opposed in none of the Cr–Cr pairs at 3.94 Å and all at 4.73 Å", "energy_meV_per_magnetic_atom": -118}, {"order": "spins opposed in half of the Cr–Cr pairs at 3.94 Å and half at 4.73 Å", "energy_meV_per_magnetic_atom": -83}, {"order": "parallel spins", "energy_meV_per_magnetic_atom": 0}]}, "ground_state": {"method": "r²SCAN", "program": "dft", "energy_above_hull_meV_per_atom": 15}, "notes_on_the_results": {"notes": ["By their coarse meshes of k-points, the list's energies can be several meV off.", "The crystal lies 15 meV per atom above another structure of this formula, one from the Materials Project in space group Pm-3m.", "Spins are opposed in all of the Cr–Cr pairs at 3.88 Å and in half at 4.78 Å. The spins form alternating (110) layers, 2.7 Å apart.", "This is the lowest state found from five collinear starts. The list's distances and energies, per Cr, are from rougher runs with fewer k-points, on the structure relaxed from parallel spins. With the two compared states relaxed and with the full k-points, this state lies 174 meV per Cr below parallel spins."]}}